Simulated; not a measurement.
{"formula": "TlCoCrSe3", "space_group": "P2_1/m", "property": "band gap", "method": {"name": "HSE06, without phonons or spin–orbit coupling, but for the values that name the coupling", "program": "dft", "known_error": "In our tests on 44 magnetic insulators of 3d metals, HSE06 missed the measured gap, mostly an edge of absorption, by 0.7 eV on average, and was usually too wide."}, "notes": ["Whether the gap is direct is judged in the zone of the magnetic cell, which is twice as large as the crystal's primitive cell and folds its bands.", "HSE06 can open a false gap in a magnetic chalcogenide, pnictide or intermetallic compound of V, Cr, Fe, Co or Ni that is really a metal, or make a real gap far too wide: in one of our tests three times the measured one.", "That is with the moments along c, and is only an estimate, since a magnet's band edges may be other states in the two methods.", "The remaining notes are on the crystal's structure and ground state.", "r²SCAN's large moments can open a gap in a chalcogenide or pnictide of Fe, Co or Ni that is really a metal, as FeSe is, though a real gap may also be over twice as wide.", "r²SCAN can choose the wrong magnetic order, or give one to a crystal that really has none."], "caution": "The crystal's structure or ground state is in some doubt; see the notes after the results.", "structure": {"cell": {"a": 8.498, "b": 3.814, "c": 10.175, "beta": 119.4}, "sites": [["Tl", "2e", 0.0181, 0.25, 0.2407], ["Co", "2e", 0.5294, 0.25, 0.6056], ["Cr", "2e", 0.4688, 0.25, 0.1418], ["Se", "2e", 0.3317, 0.25, 0.8609], ["Se", "2e", 0.6654, 0.25, 0.4442], ["Se", "2e", 0.7423, 0.25, 0.8659]], "relaxed_in": "r²SCAN", "starting_structure": "a calculated one from the Alexandria database"}, "values": {"band_gap_eV": 0.88, "gap_type": "indirect", "least_direct_gap_eV": 1.04, "band_gap_with_spin_orbit_eV": 0.84}, "ground_state": {"method": "r²SCAN", "program": "dft", "energy_above_hull_meV_per_atom": 18, "band_gap_eV": 0.36, "band_gap_with_spin_orbit_eV": 0.31, "magnetic_order": "antiferromagnetic"}, "notes_on_the_results": {"notes": ["The gap with spin–orbit coupling is HSE06's, less the 0.04 eV that the coupling takes from the gap in r²SCAN on this structure.", "The coupling changes the ground state's gap by at most a third, and on average narrows its direct gaps by under a third of the least one, so the bands are taken not to be inverted by it.", "The remaining notes are on the crystal's structure and ground state.", "The crystal's relaxation moved far from the starting structure.", "The ground state's band edges weren't searched for again with spin–orbit coupling, so its gap with that may be too wide."]}, "run_times": {"this_property": ["HSE06 single point with band energies, 2 runs (24 atoms, 18 k-points, bands at 9 k-points, spin-polarised): 2.3 to 3.0 min each on 32 vCPUs (Intel Xeon).", "PBEsol+U single point, 6 runs (24 atoms, 6 k-points, spin-polarised): 23 to 64 s each on 4 vCPUs (Intel Xeon), summing to 3.3 min.", "PBEsol+U search for the lowest filling of the orbitals (24 atoms, 6 k-points, spin-polarised, light settings): 3.0 min on 4 vCPUs (Intel Xeon).", "Together these used 3.2 vCPU-hours."]}}